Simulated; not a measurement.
{"material": "amorphous B₆₄Zn₃₆ oxide", "family": "silicate glasses and oxynitrides", "design": {"base": "B", "second": "Zn", "second_percent": 36, "third": null, "third_percent": 0, "fourth": null, "fourth_percent": 0, "nitrogen": 0}, "nominal_atomic_percent": {"B": 27.59, "O": 56.9, "Zn": 15.52}, "method": "One cell of this glass, which learned potentials quenched from the melt and DFT then relaxed. One cell's values scatter about the glass's. Springs kept the hot anions from pairing. So fast a quench leaves more disorder than a real glass has, and the composition may really crystallise or unmix. VASP then calculated the cells in r²SCAN+rVV10 at one k-point, without spin. A cell counts as relaxed if no force is over 0.15 eV/Å. A learned potential proposes how the ions follow a strain or a field, and directions in which it slides are pinned. That can leave one cell's modulus a fifth too high. The moduli are Voigt's averages, an upper bound. Neighbours are counted within 1.32 times the cation's usual distance to its three nearest anions, and their means are over the cations. The mean bond length averages each kind of bond's median. The formation energy is from the elements' crystals and molecules, whose runs had their own cutoff and k-meshes, with no correction. The electrons' responses are plain r²SCAN's. The spectrum is of independent electrons on a finer mesh, with the empty bands raised by HSE06's shift. Tauc's line is fitted where α is 30,000 to 200,000 per cm, and no gap is given where it ends well below the cells' lowest transitions. The index is at 633 nm, from ε∞ in a finite field, with that spectrum's dispersion.", "check_against_measurements": {"summary": "Against measurements on dense films and bulk glasses of oxides and oxynitrides, this method's mean error, and its root-mean-square error in a change, were: density 1% low and 5% (45 cases); Young's modulus 18% low and 21% (29 cases); index 1% high and 3% (34 cases); dielectric constant κ 3% low and 37% (76 cases); Tauc gap 13% low and 23% (31 cases, and 1 with no value). Over amorphous materials of all sorts, they were 1% high and 2% for 50 bond lengths, and 1% high and 13% for 53 coordination numbers. No formation energy or thermal conductivity was compared.", "properties": {"density": {"bar": "met", "least_change_taken_as_resolved": "12%"}, "Young's modulus": {"bar": "missed, with an error in a change of 21% (23% among films), against a bar of 11% and 64% for predicting no change", "least_change_taken_as_resolved": "26%"}, "refractive index": {"bar": "missed, with an error in a change of 4.1% among films, against a bar of 3.5% and 19% for predicting no change", "least_change_taken_as_resolved": "7%"}, "dielectric constant κ": {"bar": "missed, with an error in a change of 37% (45% among films), against a bar of 15% and 90% for predicting no change", "least_change_taken_as_resolved": "57%"}, "Tauc gap": {"bar": "missed, with an error in a change of 23%, against a bar of 9% and 39% for predicting no change", "least_change_taken_as_resolved": "26%"}, "mean bond length": {"bar": "missed, with an error in a change of 2.7% among films, against a bar of 2% and 22% for predicting no change", "least_change_taken_as_resolved": "4%"}, "mean coordination number": {"bar": "missed, with an error in a change of 13% (15% among films), against a bar of 10% and 69% for predicting no change", "least_change_taken_as_resolved": "17%"}}}, "atoms_in_the_cell": {"B": 28, "O": 57, "Zn": 15}, "density_g_per_cm3": 3.292, "mean_coordination": 3.581, "mean_bond_length_angstrom": 1.637, "formation_energy_ev_per_atom": -2.246, "failures": ["It gave no elastic constants. They came out unstable, which this method's noise can cause."], "structure_from_the_learned_potential": {"cubic_cell_side_angstrom": 10.408, "positions_angstrom": {"B": [[9.577, 3.131, 7.037], [6.147, 3.05, 9.744], [4.836, 10.043, 7.253], [1.295, 3.923, 3.801], [4.695, 5.615, 2.188], [6.801, 6.833, 1.388], [0.901, 1.431, 4.272], [3.746, 3.341, 2.017], [0.599, 1.392, 10.313], [0.1, 8.267, 1.86], [6.438, 9.165, 2.322], [10.189, 7.547, 8.371], [2.093, 1.548, 1.772], [3.995, 6.773, 7.242], [3.449, 8.671, 8.896], [7.624, 2.687, 4.031], [7.504, 9.151, 4.674], [6.701, 0.971, 8.272], [0.637, 6.336, 3.401], [9.269, 1.277, 8.654], [2.098, 7.919, 0.619], [9.605, 9.924, 3.597], [2.776, 7.863, 3.297], [7.618, 4.25, 5.981], [3.976, 8.627, 5.362], [2.114, 2.957, 9.014], [8.122, 7.244, 9.482], [5.704, 2.807, 5.429]], "O": [[0.173, 6.935, 2.185], [1.629, 1.75, 9.532], [2.962, 8.026, 1.958], [0.411, 6.466, 7.786], [7.524, 6.009, 2.288], [8.041, 2.167, 2.844], [0.567, 2.694, 3.69], [9.595, 9.046, 2.565], [4.437, 2.451, 5.635], [6.617, 8.933, 3.669], [4.644, 2.578, 2.689], [10.075, 6.397, 4.447], [7.339, 8.59, 5.893], [8.262, 3.469, 7.012], [3.111, 7.586, 8.138], [4.74, 5.898, 3.475], [4.311, 9.787, 6.009], [8.6, 9.979, 4.518], [4.285, 9.658, 8.433], [7.462, 7.94, 8.537], [3.504, 8.75, 4.084], [8.065, 0.67, 8.258], [0.883, 4.914, 2.972], [6.161, 3.958, 6.059], [6.728, 3.188, 0.56], [9.962, 2.019, 7.769], [3.319, 5.5, 6.969], [6.545, 2.065, 4.62], [5.526, 4.058, 9.092], [0.788, 1.295, 1.274], [6.816, 8.245, 1.412], [1.92, 1.333, 5.13], [0.924, 8.736, 0.905], [3.036, 8.815, 10.197], [8.123, 3.829, 4.597], [9.745, 1.035, 9.895], [6.118, 1.785, 9.156], [3.929, 4.615, 1.607], [7.926, 5.674, 6.008], [5.731, 10.284, 1.889], [1.948, 6.945, 3.894], [1.806, 4.155, 9.536], [1.967, 6.629, 0.126], [7.377, 6.398, 10.354], [5.248, 6.567, 7.889], [9.769, 3.979, 0.763], [0.165, 3.805, 6.418], [5.403, 6.33, 1.194], [2.819, 0.611, 2.399], [9.475, 7.185, 9.557], [2.309, 4.045, 4.665], [6.009, 0.335, 7.288], [2.933, 2.799, 7.92], [2.488, 2.852, 1.667], [4.161, 7.391, 5.899], [10.171, 8.762, 7.824], [0.227, 0.38, 3.779]], "Zn": [[5.487, 5.914, 9.674], [9.75, 2.647, 2.074], [10.149, 5.721, 6.202], [6.292, 1.783, 1.929], [8.431, 9.243, 7.371], [6.792, 6.974, 6.878], [8.059, 4.671, 0.917], [3.681, 1.453, 4.134], [2.026, 5.867, 8.662], [3.91, 9.704, 1.447], [4.476, 3.936, 7.428], [8.262, 5.938, 3.991], [3.417, 5.664, 4.848], [0.889, 5.143, 0.772], [1.982, 2.922, 6.292]]}}, "structure_relaxed_by_dft": {"cubic_cell_side_angstrom": 10.345, "positions_angstrom": {"B": [[9.582, 3.126, 7.018], [6.125, 3.065, 9.675], [4.789, 10.051, 7.16], [1.267, 3.851, 3.811], [4.653, 5.629, 2.214], [6.769, 6.802, 1.375], [0.912, 1.337, 4.289], [3.706, 3.345, 2.051], [0.613, 1.303, 10.269], [0.07, 8.192, 1.798], [6.386, 9.14, 2.276], [10.154, 7.569, 8.351], [2.074, 1.527, 1.787], [3.92, 6.789, 7.193], [3.394, 8.683, 8.791], [7.603, 2.635, 4.028], [7.414, 9.104, 4.634], [6.694, 0.998, 8.162], [0.598, 6.287, 3.383], [9.26, 1.235, 8.574], [2.093, 7.868, 0.583], [9.548, 9.82, 3.565], [2.739, 7.807, 3.25], [7.589, 4.209, 5.982], [3.931, 8.607, 5.297], [2.14, 2.868, 8.987], [8.085, 7.217, 9.432], [5.676, 2.747, 5.427]], "O": [[0.173, 6.859, 2.133], [1.67, 1.657, 9.514], [2.932, 7.965, 1.91], [0.399, 6.478, 7.738], [7.476, 5.962, 2.277], [8.013, 2.13, 2.832], [0.56, 2.604, 3.707], [9.505, 8.966, 2.509], [4.41, 2.396, 5.624], [6.518, 8.932, 3.632], [4.617, 2.584, 2.703], [9.977, 6.434, 4.423], [7.255, 8.529, 5.848], [8.257, 3.446, 7.014], [3.018, 7.618, 8.026], [4.726, 5.926, 3.5], [4.259, 9.787, 5.915], [8.535, 9.902, 4.48], [4.235, 9.672, 8.341], [7.433, 7.897, 8.469], [3.446, 8.716, 4.027], [8.05, 0.671, 8.144], [0.792, 4.841, 3.014], [6.135, 3.901, 6.06], [6.695, 3.178, 0.562], [9.981, 1.997, 7.72], [3.266, 5.489, 6.928], [6.53, 2.002, 4.626], [5.484, 4.086, 9.058], [0.772, 1.253, 1.297], [6.806, 8.215, 1.391], [1.927, 1.26, 5.153], [0.898, 8.669, 0.847], [3.015, 8.792, 10.106], [8.091, 3.785, 4.596], [9.701, 0.962, 9.823], [6.127, 1.829, 9.038], [3.851, 4.636, 1.669], [7.871, 5.639, 5.997], [5.683, 10.251, 1.817], [1.925, 6.877, 3.851], [1.799, 4.072, 9.482], [1.992, 6.568, 0.085], [7.332, 6.361, 10.289], [5.158, 6.594, 7.878], [9.735, 3.937, 0.727], [0.223, 3.824, 6.409], [5.351, 6.33, 1.204], [2.813, 0.592, 2.401], [9.438, 7.187, 9.537], [2.326, 3.974, 4.622], [5.983, 0.365, 7.188], [2.975, 2.723, 7.903], [2.451, 2.838, 1.686], [4.133, 7.379, 5.847], [10.147, 8.8, 7.832], [0.271, 0.271, 3.792]], "Zn": [[5.39, 5.931, 9.644], [9.711, 2.642, 2.073], [10.085, 5.723, 6.163], [6.249, 1.794, 1.916], [8.404, 9.179, 7.277], [6.712, 6.927, 6.851], [8.035, 4.65, 0.888], [3.685, 1.356, 4.137], [1.986, 5.781, 8.586], [3.872, 9.657, 1.385], [4.451, 3.935, 7.405], [8.177, 5.899, 3.986], [3.375, 5.622, 4.828], [0.921, 5.094, 0.774], [2.025, 2.867, 6.271]]}}, "run_times": ["melt and quench on the learned potential PET-MAD-S 1.6 (with VASP's single points, to correct its pressure), 4 runs (102 atoms): 2,417 to 5,220 s each on 16 vCPUs (AMD EPYC, Intel Xeon).", "r²SCAN+rVV10 relaxation in VASP, 6 runs (100 to 102 atoms): 446 to 4,279 s each on 16 vCPUs (AMD EPYC).", "r²SCAN response to a field in VASP, 4 runs (100 to 102 atoms): 914 to 3,742 s each on 16 vCPUs (AMD EPYC, Intel Xeon).", "r²SCAN+rVV10 force constants in VASP, 4 runs (100 to 102 atoms): 851 to 1,162 s each on 16 vCPUs (AMD EPYC, Intel Xeon).", "r²SCAN+rVV10 elastic constants in VASP, 5 runs (100 to 102 atoms): 1,306 to 2,323 s each on 16 vCPUs (AMD EPYC, Intel Xeon).", "HSE06 levels in VASP, 4 runs (100 to 102 atoms): 160 to 219 s each on 16 vCPUs (AMD EPYC).", "r²SCAN optical spectrum in VASP, 4 runs (100 to 102 atoms): 595 to 1,850 s each on 16 vCPUs (AMD EPYC).", "melt and quench on the learned potential PET-MAD-S 1.6 (with VASP's single points, to correct its pressure), 2 runs (100 atoms): 7,097 to 7,144 s each on 4 vCPUs (AMD EPYC).", "r²SCAN+rVV10 elastic constants in VASP, with no result: 1,970 s on 16 vCPUs (AMD EPYC)."]}